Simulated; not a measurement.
{"formula": "Ge8Te7Se", "space_group": "R3m", "property": "surface energy and band edges", "of": {"face": "(0 0 0 1)", "terminations": ["3 Te, with Se at 0.13 Å beneath it as cut", "4 Ge, with 4 Te at 1.47 Å beneath it as cut"]}, "method": {"name": "r²SCAN+rVV10 on a slab", "program": "dft"}, "notes": ["The slab's two sides differ, so its energy and stress are their means, and any pair of numbers is in the order of the terminations.", "The slab is bare and stoichiometric. A learned potential (PET-OMat) chose its cut.", "The values leave out spin–orbit coupling."], "caution": "Some of these results are doubtful; see the notes after them.", "values": {"mean_surface_energy_J_per_m2": null, "ionisation_energy_eV": null, "electron_affinity_eV": null}, "structure": {"cell": {"a": 8.284, "c": 21.624}, "sites": [["Ge", "3a", 0, 0, 0], ["Ge", "3a", 0, 0, 0.4993], ["Ge", "9b", 0.1585, 0.8415, 0.8318], ["Ge", "9b", 0.1654, 0.8346, 0.334], ["Te", "3a", 0, 0, 0.2663], ["Te", "9b", 0.1665, 0.8335, 0.0991], ["Te", "9b", 0.1666, 0.8334, 0.5991], ["Se", "3a", 0, 0, 0.7716]], "relaxed_in": "r²SCAN+rVV10", "starting_structure": "an ordered model of a disordered alloy, made by putting other elements into a structure from the Materials Project or the Crystallography Open Database and relaxing it with the learned potential PET-OMat", "slab": {"atoms": 48, "thickness_A": 21.6, "surface_cell": {"a": 8.28, "b": 8.28, "gamma": 120.0}}}, "ground_state": {"method": "r²SCAN+rVV10", "program": "dft", "energy_above_hull_meV_per_atom": 37, "magnetic_order": "none"}, "notes_on_the_results": {"notes": ["As cut, the slab seems to have an electric field inside, from a polar cut or from charge that passes between its sides, and it wasn't relaxed. Another termination of this face needn't have one. Such a field tilts a slab's levels, and makes its energy depend on its thickness. So its figures are unreliable, and none is given as a value.", "The cut breaks 15.1 Ge–Te (3.20 to 3.21 Å) bonds per nm², besides 5.0 Ge–Se (3.30 Å) contacts, for the two new faces together.", "The remaining notes are on the crystal's structure and ground state.", "In r²SCAN+rVV10, a gap as narrow as this crystal's is often half the real one, or less."], "on_the_method": {"known_error": "None applies, since it gives no value."}}, "run_times": {"this_property": ["The learned potential PET-OMat, first guess at the structure, which DFT may not use (16 atoms): 11 s on 4 vCPUs (Intel Xeon).", "The learned potential PET-OMat, screening and relaxations of candidate slabs, 6 runs (at most 128 atoms): from 51 s (1 face) to 4.7 min (12 faces) on 16 vCPUs, summing to 10 min.", "r²SCAN+rVV10 single point, 27 runs: from 20 s (48 atoms, 4 k-points, cell with vacuum) to 6.2 min (80 atoms, 35 k-points, cell with vacuum) on 16 vCPUs (AMD EPYC), summing to 39 min.", "r²SCAN+rVV10 single point, 7 runs (16 atoms): from 35 s (80 k-points) to 3.5 min (441 k-points) on 4 vCPUs, summing to 9.7 min.", "r²SCAN+rVV10 relaxation in a fixed cell, 3 runs (6 k-points, cell with vacuum): from 55 s (48 atoms, 5 steps) to 2.5 min (80 atoms, 6 steps) on 16 vCPUs (AMD EPYC), summing to 5.5 min.", "r²SCAN+rVV10 relaxation in a fixed cell (48 atoms, 6 k-points, cell with vacuum, 5 steps): 5 s on one H100 GPU.", "r²SCAN+rVV10 single point with band energies, 2 runs (80 atoms, 12 k-points, bands at 17 k-points, cell with vacuum): 4.4 to 4.5 min each on 16 vCPUs (AMD EPYC).", "r²SCAN+rVV10 single point with band energies, 2 runs (16 atoms, bands at 1 k-point): 18 s (50 k-points) and 22 s (4×4×4 k-mesh) on 4 vCPUs (AMD EPYC).", "HSE06 single point with band energies (16 atoms, 50 k-points, bands at 3 k-points): 1.8 min on 16 vCPUs (AMD EPYC).", "HSE06 single point, 2 runs (48 atoms, 4 k-points, cell with vacuum): 31 to 33 min each on 32 vCPUs (AMD EPYC).", "Together these used 52 vCPU-hours and 5 s of an H100.", "These runs were for 12 cuts of its faces together."]}}